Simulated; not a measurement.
{"formula": "Sc3ZrNi2", "space_group": "Pmc2_1", "property": "relaxed structure and formation energy", "method": {"name": "r²SCAN", "program": "dft", "known_error": "On alloys and other crystals with few anions or none in our tests, it missed measured formation enthalpies by 0.05 eV per atom and volumes by 1.5% on average. Its competing phases and elements may have used any of our builds. Put on one zero, their energies agreed within 0.13 meV per atom in nine of ten, but about one magnetic run in fifty ended in another state."}, "notes": ["A learned potential took the relaxation's first steps, and DFT finished it. No distortion of lower symmetry was looked for, except any that an order of spins or orbitals brings, so the crystal may be unstable against one.", "The hull is built from a list of measured and predicted phases of these elements, in the same method. Most of those were relaxed by a learned potential and then loosely by DFT, which in a few left the potential's cell as it was.", "In our tests the cohesive energies of 22 transition metals missed by 0.4 eV per atom on average, and a compound carries its elements' errors in proportion.", "The states at the Fermi level are averaged over about 0.1 eV.", "A label such as Sc1 counts that element's sites, in the structure's order.", "The formation energy is relative to hcp Sc (ferromagnetic in r²SCAN, unlike the real metal; the moments lower that metal by about 40 meV per Sc atom), ω-Zr (lower in r²SCAN than its usual form) and ferromagnetic fcc Ni.", "Our list of phases has no other structure of this formula, so none was compared."], "structure": {"cell": {"a": 4.487, "b": 7.949, "c": 6.263}, "sites": [["Sc", "2a", 0, 0.0802, 0], ["Sc", "2a", 0, 0.3314, 0.3728], ["Sc", "2b", 0.5, 0.1614, 0.6588], ["Zr", "2b", 0.5, 0.4213, 0.028], ["Ni", "2a", 0, 0.3462, 0.7834], ["Ni", "2b", 0.5, 0.1621, 0.251]], "relaxed_in": "r²SCAN", "before_relaxation": {"source": "a calculated one from the Alexandria database", "space_group": "Pmc2_1", "cell": {"a": 4.488, "b": 8.009, "c": 6.292}, "sites": [["Sc", "2a", 0, 0.0781, 0], ["Sc", "2a", 0, 0.33, 0.3713], ["Sc", "2b", 0.5, 0.1646, 0.6615], ["Zr", "2b", 0.5, 0.423, 0.0295], ["Ni", "2a", 0, 0.3479, 0.784], ["Ni", "2b", 0.5, 0.158, 0.2519]]}}, "values": {"formation_energy_eV_per_atom": -0.327, "energy_above_hull_meV_per_atom": 20, "cohesive_energy_eV_per_atom": 4.84, "band_gap_eV": 0.0, "states_at_fermi_level_per_eV_per_atom": 0.95, "unenhanced_sommerfeld_coefficient_mJ_per_K2_per_mol_of_atoms": 2.23, "density_g_per_cm3": 5.11, "volume_Å3_per_atom": 18.62, "magnetic_order": "none", "dimensions_of_bonding": 3, "is_polar": true, "nearest_neighbours_Å": {"Zr–Ni": 2.49, "Sc–Ni": 2.51}, "neighbours": {"Sc1": "3 Ni (1 at 2.51 and 2 at 2.82 Å), 8 Sc at 3.07 to 3.38 Å and 2 Zr at 3.52 Å [2 more Ni at 3.34 Å]", "Sc2": "4 Ni (1 at 2.57, 1 at 2.62 and 2 at 2.73 Å), 4 Sc (1 at 3.07, 2 at 3.17 and 1 at 3.37 Å) and 4 Zr (2 at 3.14 and 2 at 3.20 Å)", "Sc3": "4 Ni (1 at 2.55, 1 at 2.64 and 2 at 2.79 Å), 2 Zr at 3.10 and 3.42 Å and 6 Sc (2 at 3.12 and 4 at 3.17 Å)", "Zr": "3 Ni (1 at 2.49 and 2 at 2.78 Å), 8 Sc at 3.10 to 3.52 Å and 2 Zr at 3.37 Å [2 more Ni at 3.32 Å]", "Ni1": "5 Sc at 2.51 to 2.79 Å and 2 Zr at 2.78 Å", "Ni2": "1 Zr at 2.49 Å and 6 Sc at 2.55 to 2.82 Å"}, "shortest_distances_of_other_pairs_Å": {"Ni–Ni": 3.97}, "lowest_mixture_of_other_formulas": [{"formula": "Sc2Ni", "space_group": "Pnma", "share_of_atoms": 0.5, "formation_energy_eV_per_atom": -0.337, "structure_is_by_analogy": true}, {"formula": "ScZrNi", "space_group": "Pnma", "share_of_atoms": 0.5, "formation_energy_eV_per_atom": -0.357, "structure_is_by_analogy": true}], "energy_above_that_mixture_meV_per_atom": 20}, "notes_on_the_results": {"notes": ["The relaxed crystal is itself among the listed phases, one from Alexandria.", "No lower state came from starting with parallel or opposed spins."]}, "run_times": {"relaxation_and_ground_state": ["The learned potential PET-OMat, first guess at the structure, which DFT may not use (12 atoms): 9 s on 4 vCPUs (AMD EPYC).", "r²SCAN single point, 13 runs (12 atoms): from 20 s (144 k-points, light settings) to 49 s (144 k-points, spin-polarised, light settings) on 4 vCPUs (AMD EPYC), summing to 8.9 min.", "r²SCAN single point, 8 runs (12 atoms): from 16 s (144 k-points, spin-polarised, light settings) to 18 s (420 k-points) on 16 vCPUs (AMD EPYC), summing to 2.3 min.", "r²SCAN relaxation (12 atoms, 168 k-points, 6 steps): 20 s on 16 vCPUs (AMD EPYC).", "r²SCAN single point with band energies (12 atoms, 200 k-points, bands at 198 k-points): 23 s on 16 vCPUs (AMD EPYC).", "Together these used 84 vCPU-minutes."]}}